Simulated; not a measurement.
{"formula": "Li4CuZnGa2", "space_group": "P-4m2", "property": "Bader charges", "method": {"name": "r²SCAN, with Bader's analysis of the density", "program": "our DFT code", "known_error": "In our tests on over 100 crystals, our DFT code's and VASP's mean charges of an element differed by 0.01 e in the median, and by about 0.3 e at most, in perchlorates, where our DFT code's match a calculation with all the electrons."}, "notes": ["A Bader charge is not an oxidation state: in a salt it's usually smaller, and in an alloy it also counts how the atoms share the space.", "Our own script averages the atoms' charges, and gives any maximum of the density on a bond between two like atoms of a non-metal or metalloid to those atoms.", "Electrons between the atoms, as in an electride, count as an atom's unless the density has a maximum there."], "structure": {"cell": {"a": 4.26, "c": 6.047}, "sites": [["Li", "1a", 0, 0, 0], ["Li", "1c", 0.5, 0.5, 0.5], ["Li", "2g", 0, 0.5, 0.2422], ["Cu", "1b", 0.5, 0.5, 0], ["Zn", "1d", 0, 0, 0.5], ["Ga", "2g", 0, 0.5, 0.7614]], "relaxed_in": "r²SCAN", "starting_structure": "a calculated one from the Open Quantum Materials Database"}, "values": {"mean_charges_e": {"Li": 0.84, "Cu": -0.86, "Zn": -0.72, "Ga": -0.89}, "mean_basin_volumes_Å3": {"Li": 3.5, "Cu": 21.5, "Zn": 22.9, "Ga": 25.7}}, "ground_state": {"method": "r²SCAN", "program": "our DFT code", "energy_above_hull_meV_per_atom": 1, "magnetic_order": "none"}, "run_times": {"this_property": ["Our DFT code, r²SCAN single point with Bader charges (8 atoms, 768 k-points): 33 s on 4 vCPUs (Intel Xeon)."]}}